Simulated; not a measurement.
{"formula": "Sr4Zn3Si5", "space_group": "P-6m2", "property": "electric field gradients and quadrupole couplings", "method": {"name": "r²SCAN", "program": "dft", "known_error": "In our tests on 74 crystals, 83 quadrupole couplings of various elements lay typically 10% from the measured ones, and within 25% four times in five, though small ones can be far off."}, "notes": ["The gradients are for atoms at rest. Vzz is the tensor's principal value of largest size. A coupling is the size of eQVzz/h, for the isotope's tabulated quadrupole moment Q (Stone, IAEA, INDC(NDS)-0833, 2021). A site's number counts its element's sites in the structure's order."], "caution": "Some of these results are doubtful; see the notes after them.", "structure": {"cell": {"a": 4.232, "c": 18.297}, "sites": [["Sr", "2g", 0, 0, 0.1248], ["Sr", "2g", 0, 0, 0.3733], ["Zn", "1c", "1/3", "2/3", 0], ["Zn", "2i", "2/3", "1/3", 0.2507], ["Si", "1d", "1/3", "2/3", 0.5], ["Si", "1e", "2/3", "1/3", 0], ["Si", "1f", "2/3", "1/3", 0.5], ["Si", "2h", "1/3", "2/3", 0.2481]], "relaxed_in": "r²SCAN", "starting_structure": "a calculated one from the Materials Project"}, "values": {"sites": {"Sr1": {"Vzz_1e21_V_per_m2": -1.64, "asymmetry": 0.0, "isotope": "87Sr", "quadrupole_coupling_size_MHz": 12.1, "highest_NQR_line_MHz": 2.01}, "Sr2": {"Vzz_1e21_V_per_m2": -0.99, "asymmetry": 0.0, "isotope": "87Sr", "quadrupole_coupling_size_MHz": 7.28, "highest_NQR_line_MHz": 1.21}, "Zn1": {"Vzz_1e21_V_per_m2": 12.4, "asymmetry": 0.0, "Vzz_axis": "along c", "isotope": "67Zn", "quadrupole_coupling_size_MHz": 36.7, "highest_NQR_line_MHz": 11.0}, "Zn2": {"Vzz_1e21_V_per_m2": 11.3, "asymmetry": 0.0, "Vzz_axis": "along c", "isotope": "67Zn", "quadrupole_coupling_size_MHz": 33.4, "highest_NQR_line_MHz": 10.0}, "Si1": {"Vzz_1e21_V_per_m2": -3.77, "asymmetry": 0.0}, "Si2": {"Vzz_1e21_V_per_m2": -0.2, "asymmetry": 0.0}, "Si3": {"Vzz_1e21_V_per_m2": -3.44, "asymmetry": 0.0}, "Si4": {"Vzz_1e21_V_per_m2": null}}}, "ground_state": {"method": "r²SCAN", "program": "dft", "energy_above_hull_meV_per_atom": 39, "magnetic_order": "none"}, "notes_on_the_results": {"notes": ["In 10²¹ V/m², Vzz comes out as −0.04 (asymmetry 0.00) at Si4. That isn't given as a value, since it changes much with the k-points.", "At Sr1, Sr2, Si1, Si2 and Si3, a coarser mesh of k-points may change the gradient by up to a quarter, or by 0.04 × 10²¹ V/m² where it is small."]}, "run_times": {"this_property": ["r²SCAN single point with electric field gradients (12 atoms, 900 k-points): 16 s on 16 vCPUs (AMD EPYC).", "r²SCAN single point with electric field gradients (12 atoms, 432 k-points): 21 s on 4 vCPUs (AMD EPYC).", "Together these used 5.7 vCPU-minutes."]}}